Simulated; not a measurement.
{"property": "capture of carriers at a defect's level", "host": "polar orthorhombic HfO₂", "formula": "HfO2", "space_group": "Pca2_1", "defect": "W on a site of Hf", "symbol": "W_Hf", "level": "(-5/-6)", "series": ["Capture at the levels of W_Hf in polar orthorhombic HfO₂", "Capture at the (-5/-6) level of W_Hf in polar orthorhombic HfO₂, alone and with a neighbouring defect", "Capture at the (-5/-6) level of defects on a site of Hf in polar orthorhombic HfO₂", "Capture at the (-5/-6) level of W on a cation's site, in several hosts"], "method": "Every value is calculated by DFT, and not measured, in our plane-wave PAW DFT code. Each is under its method's name: the screened hybrid HSE06; DD-r²SCAN, which is r²SCAN with a share of 1/ε∞ = 0.212 of unscreened exact exchange; the middle-range hybrid HISS; or plain r²SCAN, whose gap is too narrow. The cell has 144 sites, on r²SCAN's lattice, with one mean-value k-point and smooth cutoffs centred on 510 eV (HSE06 and HISS) and 540 eV (DD-r²SCAN and r²SCAN). Each charge's start came from a search of many sites, shapes and spins in r²SCAN and HSE06, on an earlier build. HSE06 relaxed those starts. To find two states that a downhill path joins, one charge's structure is then given the other charge and relaxed. Each method relaxed both states at those spins, and followed each along the line through the minima, with closed shells kept unpolarised. Lower electronic states were searched for at both minima's structures, and not at the other points. The points take a looser SCF tolerance than the default, which moved a test's energy by under 0.2 meV. Where the carrier leaves its orbital on the defect, the difference of the two curves is extended as a straight line. Levels have Kumagai and Oba's correction (Phys. Rev. B 89, 195205), and count from that method's own band edges. The ions beyond the cell are added, as a second vibration that a point charge displaces, to the relaxation energies, Huang–Rhys factors, light, barriers and cross-sections. Cross-sections follow Alkauskas, Yan and Van de Walle (Phys. Rev. B 90, 075202), on each method's anharmonic curves. All take HSE06's electron–phonon coupling with the bands within 26 meV of the edge, uncorrected for the cell's charge, and a point charge's Sommerfeld factor at HSE06's harmonic mean mass. That analysis is by our own code. There is no spin–orbit coupling, dispersion term, vibrational entropy or narrowing of the gap by vibrations.", "lab_check": {"result": "This kind missed most of the marks that were set before it was compared with measurements. Only its levels passed. The figures are HSE06's, mostly for Si, Ge and GaN, and no gate oxide or silicon nitride was checked.", "levels": "Passed in HSE06 and DD-r²SCAN, and missed in the other two. 55 of 57 were found, and missed by 0.13 eV on average (10% of the gap), and by up to 0.67. DD-r²SCAN's missed by 0.13, HISS's by 0.18 and r²SCAN's by 0.28. Differences within a host missed by 0.14 eV, which is 90% of their mean size, though those over 0.2 eV had the right sign in 93% of pairs. The only three in oxides (Ga₂O₃ and ZnO) were all about 0.4 eV too shallow (34 to 71% of their depth). HSE06's gaps of GaN and AlN are 8% too narrow, and the other hybrids' 5 to 16% too wide. Oxides' gaps may be further off.", "relaxation_energies": "Missed. 20 were too large by 0.17 eV on average (53% of the measured mean), as an offset and not a factor, and the other hybrids' were larger still. In GaN about 0.07 eV of that comes from how the measured ones are defined. Changes within a host were good to 28%, and those over 0.1 eV had the right sign in 96% of pairs. Ten phonon energies were 37% too low, largely as they leave out the ions beyond the cell.", "light": "Missed. All 16 energies were too low, by 0.45 eV on average (17%; DD-r²SCAN's missed by 12% and HISS's by 11%) and by up to 1.3 in ZnO, though changes over 0.2 eV within a host all had the right sign. Ten widths in GaN were within 11% on average, but their order was unreliable.", "cross_sections": "Missed badly. 30 of 44 got a value. The 16 that release under three times their relaxation energy were off by a median factor of 10, and by up to 10⁵. The other 14 were off by a median factor of about 6,000, and by up to 10¹⁰ or more, nearly all too low, as were all 7 at attractive centres.", "barriers": "Missed. The cross-sections' own had a value for only 11, which missed by 0.02 eV on average, or as much as their size. Of the 16 classical barriers on the curves, 8 were under 0.1 eV, and the rest were 0.12 to 2.3 eV. So a high barrier or a small cross-section here doesn't show that the real capture is slow."}, "known_error": "A random sample, of 69 levels of 25 defects, was repeated in HSE06 in a cell about twice as large, at one k-point. In gaps over 2 eV the levels moved by 0.3% of the gap on average, the relaxation energies by 1.5% of their mean and the barriers by 5% of theirs. In narrower gaps those were 1.3%, 7% and 27%, the last mostly in a few cases. Cross-sections typically moved under twofold, but at worst by over 10⁵ (in Ge). By the later, fuller set of those repeats, about one in nine distances between the minima, and one in seven Huang–Rhys factors, moved by 10% or more. Searching 26 crossings in all coordinates changed their barriers by about 20% of their mean, and lowered 5 by over 0.1 eV. In a small cell, VASP's HSE06 repeated 172 sums of the two relaxation energies to 0.3% of their mean in the wider gaps, and to 0.5% in the narrower. In one more it ended in another electronic state, and was 55% higher. A barrier that rests on an extended curve is rough. Searching 61 defects again, with three times the random moves, found a lower state at 7 of their 183 stable charges (4%).", "definitions": "Q is the mass-weighted distance along the straight line from the higher charge's minimum (x = 0) to the lower's (x = 1). A charge's relaxation energy is its energy at the other's structure above its own minimum. Its phonon energy is from the cell's curvature along Q about that minimum, and its Huang–Rhys factor counts the phonons in its relaxation. A barrier on the curves is the least classical energy at which the two states meet, with the carrier at its band's edge. Tunnelling or a crossing off the line can make a real activation energy far lower, and a repulsive centre's field adds to it. Marcus's is (released − λ)²/4λ, for the mean relaxation energy λ, where the two are within twofold. A capture is inverted if it releases more than the final charge's relaxation energy. Light's energies are vertical ones, between the level and that band's edge. They're given where they lie in the gap and both charges keep the carrier on the defect, and don't show that it glows. A width is at half height, for a Gaussian. It takes one vibration along the line for all those in the cell, and so is narrower than they would give wherever soft and stiff ones both take part. A cross-section is for direct capture by many phonons alone, into one final structure, and is the coefficient over √(3kT/m), with the density-of-states mass. It leaves out capture through excited or hydrogen-like states, other vibrations, Auger capture and light, so a real one can be far larger. The carrier is taken to be in its band, though many oxides trap holes by themselves. A host's atom between the sites, with an empty site beside it, has sometimes just swung aside by about 1 Å, with its bonds whole. A small v is a vacancy.", "notes_with_values_in_HSE06_unless_they_name_another_method": ["Some of these results are doubtful; see the notes after them."], "band_gap_eV": {"HSE06": 6.09, "DD-r²SCAN": 6.88, "HISS": 6.97, "r²SCAN": 4.94}, "level_above_valence_band_eV": {"HSE06": 5.78, "DD-r²SCAN": 6.31, "HISS": 6.64, "r²SCAN": 4.99}, "distance_between_the_minima_u½Å": {"HSE06": 7.54, "DD-r²SCAN": 7.28, "HISS": 7.16, "r²SCAN": 7.56}, "longest_move_of_an_atom_Å": {"HSE06": 0.48, "DD-r²SCAN": 0.45, "HISS": 0.42, "r²SCAN": 0.52}, "part_of_each_relaxation_energy_from_ions_beyond_the_cell_eV": 0.29, "states": [{"charge": -5, "net_spin_μB": 1, "structure_in_HSE06": "One W lies 0.86 Å from a 7-fold site of Hf, with 5 O at 2.09 to 2.43 Å and 2 Hf at 2.80 to 2.85 Å. Of the host's other atoms, these have drawn together: Hf–O from 3.25 to 2.72 Å and O–Hf from 3.42 to 2.48 Å.", "relaxation_energy_eV": {"HSE06": 1.13, "DD-r²SCAN": 1.18, "HISS": 1.23, "r²SCAN": 1.1}, "phonon_energy_meV": {"HSE06": 16, "DD-r²SCAN": 16, "HISS": 17, "r²SCAN": 16}, "Huang_Rhys_factor": {"HSE06": 55.0, "DD-r²SCAN": 58.0, "HISS": 59.0, "r²SCAN": 53.0}}, {"charge": -6, "net_spin_μB": 0, "structure_in_HSE06": "One W lies 0.96 Å from a 7-fold site of Hf, with 4 O at 2.08 to 2.46 Å and 3 Hf at 2.78 to 2.82 Å. Of the host's other atoms, these have drawn together: O–Hf from 3.25 to 2.23 Å, Hf–O from 3.25 to 2.18 Å, O–Hf from 3.42 to 2.62 Å and O–Hf from 3.42 to 2.86 Å.", "relaxation_energy_eV": {"HSE06": 1.15, "DD-r²SCAN": 1.18, "HISS": 1.22, "r²SCAN": 0.94}, "phonon_energy_meV": {"HSE06": 23, "DD-r²SCAN": 23, "HISS": 23, "r²SCAN": 23}, "Huang_Rhys_factor": {"HSE06": 40.0, "DD-r²SCAN": 42.0, "HISS": 44.0, "r²SCAN": 31.0}}], "electron_capture": {"reaction": "W_Hf(-5) + e⁻ → W_Hf(-6)", "centre": "repulsive", "energy_released_eV": {"HSE06": 0.31, "DD-r²SCAN": 0.56, "HISS": 0.33, "r²SCAN": -0.06}, "Marcus's_barrier_eV": {"HSE06": 0.15, "DD-r²SCAN": 0.08, "HISS": 0.16, "r²SCAN": 0.28}, "absorbed_light_that_frees_the_carrier_eV": {"HSE06": 1.44, "DD-r²SCAN": 1.74, "HISS": 1.56, "r²SCAN": 1.04}, "doubts_on_the_cross_section": "A point charge overstates the repulsion of so heavy or weakly screened a carrier.", "direct_multiphonon_cross_section_at_300_K_cm²": {"HSE06": "under 1e-24", "DD-r²SCAN": "under 1e-24", "HISS": "under 1e-24", "r²SCAN": "under 1e-24"}, "in_HSE06": {"coupling_eV_per_u½Å": 0.016, "coupling_taken_at": "W_Hf(-6)", "Sommerfeld_factor_at_300_K": 1.6e-08}}, "hole_capture": {"reaction": "W_Hf(-6) + h⁺ → W_Hf(-5)", "centre": "attractive", "energy_released_eV": {"HSE06": 5.78, "DD-r²SCAN": 6.31, "HISS": 6.64, "r²SCAN": 4.99}, "barrier_rests_on_an_extended_curve_in": "HSE06, DD-r²SCAN, HISS and r²SCAN", "barrier_on_the_curves_eV": {"HSE06": "over 2.5", "DD-r²SCAN": "over 2.5", "HISS": "over 2.5", "r²SCAN": "over 2.5"}, "Marcus's_barrier_eV": {"HSE06": "over 2.5", "DD-r²SCAN": "over 2.5", "HISS": "over 2.5", "r²SCAN": "over 2.5"}, "emitted_light_eV": {"HSE06": 4.65, "DD-r²SCAN": 5.13, "HISS": 5.41, "r²SCAN": 3.9}, "its_width_at_0_K_eV": {"HSE06": 0.41, "DD-r²SCAN": 0.42, "HISS": 0.42, "r²SCAN": 0.41}, "doubts_on_the_cross_section": "In HSE06 the capture releases over three times its relaxation energy, where one vibration gives far too little, and other routes usually take over. An attractive centre often captures much faster through its hydrogen-like states.", "direct_multiphonon_cross_section_at_300_K_cm²": {"HSE06": "under 1e-24", "DD-r²SCAN": "under 1e-24", "HISS": "under 1e-24", "r²SCAN": "under 1e-24"}, "in_HSE06": {"coupling_eV_per_u½Å": 0.012, "coupling_taken_at": "W_Hf(-6)", "Sommerfeld_factor_at_300_K": 62.0}}, "agreement_between_methods": {"the_level_lies": {"in the gap's upper half": "HSE06, DD-r²SCAN and HISS", "outside the gap": "r²SCAN"}, "the_lower_barrier_on_the_curves_is": {"the electron's": "HSE06, DD-r²SCAN, HISS and r²SCAN"}, "the_electron's_capture_is": {"not inverted": "HSE06, DD-r²SCAN, HISS and r²SCAN"}, "the_hole's_capture_is": {"inverted": "HSE06, DD-r²SCAN, HISS and r²SCAN"}, "range_of_λ_among_the_hybrids_as_percent_of_its_mean": 7}, "atoms_in_HSE06": {"orbital_that_takes_the_carrier": "By Löwdin's projections at x = 0.5 and one k-point, which can make like atoms differ, it has 59% on W1 (mostly d) and 6% on Hf3 (mostly d), and 2% on the half of the atoms that is furthest from the defect.", "bonds_and_near_distances_that_change_most_Å_from_-5_to_-6": ["O3–Hf4 2.920 → 2.228", "Hf5–O2 2.720 → 2.181", "Hf4–O7 2.156 → 2.614", "O4–W1 2.355 → 2.744", "O6–Hf4 2.270 → 2.522", "Hf3–W1 2.972 → 2.776"], "columns": "atom | place at x = 0, in Å from the defect's middle | move to x = 1, in Å | moments at x = 0 and 1, in μB | Bader charges likewise", "nearest_atoms": ["W1 | 0.00 0.00 0.00 | -0.11 0.18 -0.10 | 0.76 0.00 | 0.63 0.32", "O1 | 0.06 -0.07 2.08 | 0.04 0.04 -0.12 | 0.03 0.00 | -1.36 -1.36", "O2 | -1.12 0.70 -1.62 | -0.29 -0.35 -0.15 | 0.04 0.00 | -1.35 -1.35", "O3 | 1.41 0.36 -1.53 | -0.19 0.22 -0.17 | 0.02 0.00 | -1.34 -1.38", "O4 | 0.98 -2.02 0.71 | 0.06 -0.14 0.05 | 0.01 0.00 | -1.38 -1.38", "O5 | -1.71 -1.55 0.75 | 0.02 0.03 -0.04 | 0.01 0.00 | -1.38 -1.39", "Hf1 | 2.18 1.74 -0.25 | 0.01 0.07 -0.04 | 0.01 0.00 | 2.39 2.37", "Hf2 | -0.48 1.93 2.05 | 0.01 0.01 -0.01 | 0.00 0.00 | 2.49 2.47", "Hf3 | -2.39 1.74 -0.33 | 0.00 0.01 -0.02 | 0.03 0.00 | 2.42 2.32", "Hf4 | -0.48 1.96 -3.08 | 0.12 -0.20 0.33 | 0.01 0.00 | 2.76 2.60", "Hf5 | -3.09 -0.60 -2.97 | 0.03 0.07 0.08 | 0.01 0.00 | 2.76 2.75", "O6 | 1.09 3.02 -4.32 | 0.03 0.03 0.00 | 0.00 0.00 | -1.41 -1.40", "O7 | -1.55 3.37 -4.31 | -0.04 0.05 -0.02 | 0.00 0.00 | -1.41 -1.41"]}, "curves_in_HSE06": {"columns": "x | Q in u½Å | the cell's energy in eV above its own minimum, of W_Hf(-5) | of W_Hf(-6). Brackets mark a point that the curve leaves out, as one charge's electrons are changing their state there or before it, and a dash one that wasn't obtained.", "points": ["-0.84 | -6.37 | 2.647 | (3.884)", "-0.66 | -5.00 | 1.436 | (2.633)", "-0.47 | -3.55 | 0.620 | 1.749", "-0.35 | -2.67 | 0.317 | 1.392", "0.00 | 0.00 | 0.000 | 0.861", "0.25 | 1.88 | 0.083 | 0.726", "0.50 | 3.77 | 0.246 | 0.503", "0.75 | 5.65 | 0.457 | 0.176", "1.00 | 7.54 | 0.840 | 0.000", "1.24 | 9.35 | 1.600 | 0.269", "1.35 | 10.18 | 2.157 | 0.626", "1.50 | 11.29 | 3.225 | 1.441", "1.64 | 12.32 | (4.609) | 2.653"]}, "host_crystal": {"primitive_cell_Å": ["0.0000 5.0301 0.0000", "0.0000 0.0000 5.0588", "5.2461 0.0000 0.0000"], "supercell_matrix": [[-2, 1, -1], [1, -2, -1], [-1, -2, 1]], "nearest_image_Å": 12.4, "means_over_directions_in_r²SCAN": {"optical_permittivity": 4.71, "static_permittivity": 21.6, "mean_longitudinal_optical_phonon_meV": 81}, "masses_of_one_band_and_valley_in_HSE06": {"electron": {"density_of_states": 1.9, "harmonic_mean": 1.8}, "hole": {"density_of_states": 3.5, "harmonic_mean": 1.9}}}, "notes_on_the_results": {"notes_with_values_in_HSE06_unless_they_name_another_method": ["W_Hf(-5) is never the lowest charge (a negative U), by at least 0.04 eV: -4 and -6 are equal at 5.82 eV from the valence band's edge.", "The search for starts, in HSE06 or r²SCAN, met a state well under its own lowest W_Hf(-6), at this charge or another, in which the host had rearranged further or another defect had formed. That state wasn't taken as a start.", "In HSE06, DD-r²SCAN, HISS and r²SCAN the charge correction of W_Hf(-5) is large or fits poorly, so the level is less sure.", "In HSE06, DD-r²SCAN, HISS and r²SCAN the charge correction of W_Hf(-6) is large or fits poorly, so the level is less sure.", "In r²SCAN the level lies outside the gap, so one of the two charges would give up its carrier to a band.", "With no defect, this host traps electrons in HSE06, and this level is little deeper than that, if at all. "]}, "run_times": ["HSE06 relaxation and search for lower electronic states in our DFT code, 3 runs (144 atoms): 43 to 50 s each on one H100.", "HSE06 in our DFT code: both charges' relaxations, the points of both curves, and the searches for lower electronic states (144 atoms): 320 s on one H100.", "HSE06 relaxation of the perfect supercell, and band edges in the primitive cell, in our DFT code (144 atoms): 20 s on one H200.", "HSE06 electron–phonon couplings with the band edges in our DFT code (144 atoms): 85 s on one H100.", "DD-r²SCAN in our DFT code: both charges' relaxations, the points of both curves, and the searches for lower electronic states (144 atoms): 435 s on one H100.", "DD-r²SCAN relaxation of the perfect supercell, and band edges in the primitive cell, in our DFT code (144 atoms): 23 s on one H200.", "HISS in our DFT code: both charges' relaxations, the points of both curves, and the searches for lower electronic states (144 atoms): 392 s on one H100.", "HISS relaxation of the perfect supercell, and band edges in the primitive cell, in our DFT code (144 atoms): 46 s on one H200.", "r²SCAN in our DFT code: both charges' relaxations, the points of both curves, and the searches for lower electronic states (144 atoms): 1,653 s on 32 vCPUs (AMD EPYC 9755).", "r²SCAN relaxation of the perfect supercell, and band edges in the primitive cell, in our DFT code (144 atoms): 34 s on 32 vCPUs (AMD EPYC)."]}